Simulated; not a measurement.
{"formula": "NiMoO4", "space_group": "P2/c", "property": "surface energy and band edges", "of": {"face": "(0 1 0)", "termination": "2 O, with Ni at 0.22 Å beneath it as cut"}, "method": {"name": "r²SCAN+U (U = 2.4 eV on Ni and 2.7 eV on Mo) on a slab, with HSE06 for the band edges that are marked so", "program": "dft", "known_error": "Magnets with a gap are untested, and on ten faces of other crystals ionisation energies were on average 0.8 eV too low in r²SCAN and 0.4 eV off in HSE06, and up to 1.7 and 1.1 too low. No slab in those tests had a U."}, "notes": ["The slab was started in the crystal's magnetic order, and no other was tried at the face.", "The moments are sizes, for each element's outermost atoms, however deep those lie. Each is within a sphere whose radius is about 0.4 of its atom's shortest bond, so a change in that bond at the face changes the value by that alone.", "The cut breaks 17.8 Ni–O (2.09 Å) bonds per nm², for the two new faces together.", "With a U, the d or f electrons at a face may have several states, and no other was sought.", "The slab is bare and stoichiometric. A learned potential (PET-OMat) chose its cut and starting positions, from which r²SCAN+U relaxed it, with its middle held. A reconstruction may have been missed.", "The remaining notes are on the crystal's structure and ground state.", "In our tests on oxides of divalent Mn or Ni, the gap in r²SCAN with a U was mostly too narrow, by up to 1.8 eV.", "r²SCAN+U can choose the wrong magnetic order, or give one to a crystal that really has none."], "values": {"surface_energy_J_per_m2": 0.72, "ionisation_energy_eV": 6.78, "electron_affinity_eV": 4.32, "ionisation_energy_hse06_eV": 7.4, "electron_affinity_hse06_eV": 4.12, "gap_at_face_eV": 2.46, "tensile_surface_stress_averaged_over_directions_N_per_m": 1.2, "outer_atoms_move_out_from_slab_middle_A": {"O": 0.01}, "moment_within_spheres_of_topmost_atoms_μB": {"Ni": 1.63}, "their_moment_within_spheres_in_the_crystal_μB": {"Ni": 1.69}}, "structure": {"cell": {"a": 4.603, "b": 5.687, "c": 4.871, "beta": 90.78}, "sites": [["Ni", "2e", 0, 0.161, 0.25], ["Mo", "2f", 0.5, 0.6862, 0.25], ["O", "4g", 0.2425, 0.1219, 0.9055], ["O", "4g", 0.2798, 0.3922, 0.4341]], "relaxed_in": "r²SCAN+U (U = 2.4 eV on Ni and 2.7 eV on Mo)", "starting_structure": "a calculated one from the Materials Project", "slab": {"atoms": 72, "thickness_A": 17.1, "surface_cell": {"a": 4.87, "b": 9.21, "gamma": 89.2}}}, "ground_state": {"method": "r²SCAN+U", "program": "dft", "energy_above_hull_meV_per_atom": 0, "magnetic_order": "antiferromagnetic"}, "run_times": {"this_property": ["The learned potential PET-OMat, first guess at the structure, which DFT may not use (24 atoms): 13 s on 4 vCPUs (Intel Xeon).", "The learned potential PET-OMat, screening and relaxations of candidate slabs, 4 runs: from 61 s (at most 96 atoms, 1 face) to 6.9 min (at most 200 atoms, 4 faces) on 16 vCPUs, summing to 17 min.", "r²SCAN+U relaxation in a fixed cell, 6 runs (spin-polarised, cell with vacuum): from 3.3 min (72 atoms, 8 k-points, 3 steps) to 35 min (96 atoms, 6 k-points, 5 steps) on 16 vCPUs, summing to 1.9 h.", "r²SCAN+U relaxation in a fixed cell, 2 runs (144 atoms, 6 k-points, spin-polarised, cell with vacuum, 4 steps): 7.2 to 18 min each on 32 vCPUs.", "r²SCAN+U single point, 12 runs (spin-polarised): from 19 s (24 atoms, 75 k-points) to 13 min (96 atoms, 6 k-points, cell with vacuum) on 16 vCPUs, summing to 58 min.", "r²SCAN+U single point, 3 runs (spin-polarised, cell with vacuum): from 6.0 min (120 atoms, 12 k-points) to 11 min (144 atoms, 6 k-points) on 32 vCPUs, summing to 25 min.", "r²SCAN+U single point with band energies (72 atoms, 15 k-points, bands at 22 k-points, spin-polarised, cell with vacuum): 17 min on 16 vCPUs (Intel Xeon).", "r²SCAN+U single point with band energies (24 atoms, 30 k-points, bands at 1 k-point, spin-polarised): 46 s on 4 vCPUs (Intel Xeon).", "r²SCAN+U single point with band energies, 3 runs (spin-polarised, cell with vacuum): from 11 min (144 atoms, 6 k-points, bands at 17 k-points) to 16 min (120 atoms, 12 k-points, bands at 22 k-points) on 32 vCPUs, summing to 39 min.", "HSE06 single point with band energies (24 atoms, 30 k-points, bands at 6 k-points, spin-polarised): 4.0 min on 16 vCPUs (AMD EPYC).", "HSE06 single point (48 atoms, 6 k-points, spin-polarised, cell with vacuum): 32 min on 16 vCPUs (Intel Xeon).", "HSE06 single point, unfinished (72 atoms, 6 k-points, spin-polarised, cell with vacuum): 7.5 h on 16 vCPUs (Intel Xeon).", "HSE06 single point, unfinished, 2 runs (96 atoms, 4 k-points, spin-polarised, cell with vacuum): 5.0 h each on 32 vCPUs.", "Together these used 552 vCPU-hours.", "These runs were for 4 cuts of its faces together."]}}